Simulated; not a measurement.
{"formula": "KZrSe2F", "space_group": "P2_1/m", "property": "relaxed structure and formation energy", "method": {"name": "r²SCAN+rVV10", "program": "dft"}, "notes": ["A learned potential took the relaxation's first steps, and DFT finished it. No distortion of lower symmetry was looked for, except any that an order of spins or orbitals brings, so the crystal may be unstable against one.", "The hull is built from a list of measured and predicted phases of these elements, in the same method. Most of those were relaxed by a learned potential and then loosely by DFT, which in a few left the potential's cell as it was.", "In our tests the cohesive energies of 22 transition metals missed by 0.4 eV per atom on average, and a compound carries its elements' errors in proportion.", "A label such as Se1 counts that element's sites, in the structure's order.", "Our list of phases has no other structure of this formula, so none was compared.", "The gap in r²SCAN+rVV10 is typically 20 to 30% too narrow, by our tests."], "structure": {"cell": {"a": 7.554, "b": 3.876, "c": 8.904, "beta": 108.17}, "sites": [["K", "2e", 0.1876, 0.25, 0.298], ["Zr", "2e", 0.3241, 0.25, 0.8173], ["Se", "2e", 0.6539, 0.25, 0.3766], ["Se", "2e", 0.6998, 0.25, 0.9696], ["F", "2e", 0.0462, 0.25, 0.7488]], "relaxed_in": "r²SCAN+rVV10", "before_relaxation": {"source": "a calculated one from the Alexandria database", "space_group": "P2_1/m", "cell": {"a": 7.834, "b": 3.889, "c": 9.128, "beta": 108}, "sites": [["K", "2e", 0.1862, 0.25, 0.3015], ["Zr", "2e", 0.3274, 0.25, 0.8214], ["Se", "2e", 0.6464, 0.25, 0.369], ["Se", "2e", 0.692, 0.25, 0.9677], ["F", "2e", 0.053, 0.25, 0.7519]]}}, "values": {"formation_energy_eV_per_atom": -2.251, "energy_above_hull_meV_per_atom": 0, "cohesive_energy_eV_per_atom": 4.89, "band_gap_eV": 1.5, "gap_is_direct": false, "least_direct_gap_eV": 1.51, "density_g_per_cm3": 4.12, "volume_Å3_per_atom": 24.77, "magnetic_order": "none", "dimensions_of_bonding": 3, "is_polar": false, "nearest_neighbours_Å": {"Zr–F": 2.0, "K–F": 2.57, "Zr–Se": 2.64}, "neighbours": {"K": "2 F at 2.57 Å (98° apart) and 5 Se (1 at 3.37 and 4 at 3.38 Å) [1 more Se at 3.93 Å]", "Zr": "1 F at 2.00 Å and 5 Se (2 at 2.64, 1 at 2.74 and 2 at 2.76 Å) [ZrFSe₅ octahedron, angles 86 to 95°]", "Se1": "2 Zr at 2.64 Å (95° apart) and 3 K (1 at 3.37 and 2 at 3.38 Å)", "Se2": "3 Zr (1 at 2.74 and 2 at 2.76 Å) and 2 K at 3.38 Å", "F": "1 Zr at 2.00 Å and 2 K at 2.57 Å"}, "shortest_distances_of_other_pairs_Å": {"K–K": 3.88, "Zr–Zr": 3.88}, "lowest_mixture_of_other_formulas": [{"formula": "K2ZrSe3", "space_group": "C2/m", "share_of_atoms": 0.4, "formation_energy_eV_per_atom": -1.59, "structure_is_by_analogy": true}, {"formula": "ZrSe2", "space_group": "P-3m1", "share_of_atoms": 0.3, "formation_energy_eV_per_atom": -1.57, "structure_is_from": "the Materials Project"}, {"formula": "K2ZrF6", "space_group": "C2/c", "share_of_atoms": 0.3, "formation_energy_eV_per_atom": -3.74, "structure_is_from": "the Materials Project"}], "energy_above_that_mixture_meV_per_atom": -22}, "notes_on_the_results": {"notes": ["Through its 5 Se and 1 F, Zr shares edges with 4 Zr. That count leaves out K.", "The formation energy is relative to bcc K, ω-Zr (lower in r²SCAN+rVV10 than its usual form), trigonal Se and F₂ molecules.", "The relaxed crystal is itself among the listed phases, one from Alexandria.", "No moments survive from a start with parallel spins.", "The band gap is indirect, from Γ to the zone-boundary point k = (0.5, 0, 0). The least direct gap lies at Γ. Here k is in the reciprocal axes of the conventional cell."], "on_the_method": {"known_error": "On compounds with a large volume per atom in our tests, it missed measured formation enthalpies by 0.06 eV per atom and volumes by 1.7% on average. Its competing phases and elements may have used any of our builds. Put on one zero, their energies agreed within 0.13 meV per atom in nine of ten, but about one magnetic run in fifty ended in another state."}}, "run_times": {"relaxation_and_ground_state": ["The learned potential PET-MAD, first guess at the structure, which DFT may not use (10 atoms): 13 s on 4 vCPUs (AMD EPYC).", "r²SCAN+rVV10 single point (10 atoms, 36 k-points, spin-polarised): 15 s on 4 vCPUs (AMD EPYC).", "r²SCAN+rVV10 single point (10 atoms, 160 k-points): 7 s on 16 vCPUs (AMD EPYC).", "r²SCAN+rVV10 relaxation (10 atoms, 36 k-points, 6 steps): 10 s on 16 vCPUs (AMD EPYC).", "r²SCAN+rVV10 single point with band energies (10 atoms, 36 k-points, bands at 102 k-points): 8 s on 16 vCPUs (AMD EPYC).", "r²SCAN+rVV10 single point with band energies (10 atoms, 36 k-points, bands at 21 k-points): 13 s on 4 vCPUs (AMD EPYC).", "Together these used 9.4 vCPU-minutes."]}}